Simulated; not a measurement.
{"formula": "La3AgSiS7", "space_group": "P6_3", "property": "band gap", "method": {"name": "HSE06, without phonons or spin–orbit coupling, but for the values that name the coupling", "program": "dft", "known_error": "In our tests on 80 compounds of Cu or Ag, HSE06 missed the measured gap by 0.35 eV on average, and was usually too narrow."}, "notes": ["HSE06's band edges were sought on its k-mesh, at points where the ground state's bands lie at or near their edges, and where its own levels pointed to a narrower gap. So a place that symmetry doesn't fix is usually taken from those bands, and is only rough.", "Coordinates of k are in the reciprocal axes of the conventional cell."], "structure": {"cell": {"a": 10.497, "c": 5.817}, "sites": [["Ag", "2a", 0, 0, 0], ["La", "6c", 0.121, 0.3596, 0.0363], ["Si", "2b", "1/3", "2/3", 0.6251], ["S", "2b", "1/3", "2/3", 0.2638], ["S", "6c", 0.0868, 0.2637, 0.5243], ["S", "6c", 0.1194, 0.5935, 0.7659]], "relaxed_in": "r²SCAN", "starting_structure": "a measured one from the Crystallography Open Database"}, "values": {"band_gap_eV": 2.79, "gap_type": "indirect", "valence_top_at": "near k = (0, 0, 0.19)", "conduction_bottom_at": "K", "least_direct_gap_eV": 2.93, "least_direct_gap_at": "near k = (0.33, 0.17, 0)", "band_gap_with_spin_orbit_eV": 2.77}, "ground_state": {"method": "r²SCAN", "program": "dft", "energy_above_hull_meV_per_atom": 0, "band_gap_eV": 2.26, "magnetic_order": "none"}, "notes_on_the_results": {"notes": ["The gap with spin–orbit coupling is HSE06's, less the 0.02 eV that the coupling takes from the gap in r²SCAN on this structure."]}, "run_times": {"this_property": ["HSE06 single point with band energies (24 atoms, 36 k-points, bands at 2 k-points): 53 s on 32 vCPUs (Intel Xeon).", "r²SCAN+SOC single point with band energies (24 atoms, 36 k-points, with a search for the band edges over many further k-points): 2.0 min on 16 vCPUs (AMD EPYC).", "Together these used 60 vCPU-minutes.", "Of these, the runs added for a study of the band edges with spin–orbit coupling (methods run: r²SCAN+SOC) used 32 vCPU-minutes.", "A calculation may also rest on runs that weren't added for it."]}}